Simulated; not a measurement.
{"material": "HfO2 with Mo on 12.5% of the cation sites and compensating vacancies on 6.25% of the cation sites, stress-free", "wanted": "its permittivity, stiffness and piezoelectric constants", "series": ["Fluorite oxides with 4 Mo on cation sites and 2 cation vacancies, in a cell of 32 formula units, stress-free: the host changes", "HfO2 with 2n Mo on cation sites and n cation vacancies, in a cell of 32 formula units, stress-free: the number n changes"], "method": "Plane-wave PAW DFT in our DFT code, at 0 K, in a neutral periodic cell of 32 formula units, Hf26Mo4O64, with a smooth cutoff centred at 570 eV (510 in HSE06). Structures were searched with the learned potential PET-MAD, and relaxed on the forces of r²SCAN+rVV10. The cations are in one fixed quasi-random arrangement. Vacancies and guest anions are on the lowest sites that a search of each stress-free phase found. The search for the tetragonal phase leans against forms in which Hf and Zr lose their eighth bond, so such a form can lie lower. The cell's edges are relaxed and its angles held, but for the monoclinic one. Values in r²SCAN, PBEsol, LDA and HSE06 are each relaxed again in that functional, on its own lattice. Gaps are between the last filled and the first empty level on four k-points that include Γ, after a search for lower electronic states. Optical permittivities and Born charges are by perturbation theory, on k-points that our DFT code refines. The ions' harmonic response, the stiffness and the Berry phases are by finite differences on the k-point (¼, ¼, ¼), and in HSE06 on those four points.", "definitions": "Permittivities are relative and at fixed strain, stiffnesses are at fixed field, and piezoelectric constants are the proper ones. All are those of one domain, with no part from moving walls, hopping defects or a change of phase. Axes 1, 2 and 3 are x, y and z, which lie along or near each cell's a, b and c. In the polar phase a is the long axis, and c points along the polarisation as counted from the fluorite structure. The tetragonal phase has a cell like the fluorite's, and its fourfold axis is that of its largest shift, which is usually a. d33f is along c, with the plane across it clamped. A mean is a third of the trace. The effective polar frequency is that at which one vibration with all the Born charges' strength would give the ions' part of the permittivity. The shifts are means along axis 3, for a field or a strain along it, and linearity is tested only there. Coordinations are Hoppe's effective ones.", "known_errors": ["Mean errors of r²SCAN+rVV10 against measurements at room temperature, with marks that were set beforehand: monoclinic and polar fluorites' static permittivity, 17% on 4 values (mark 25%); bulk yttria-stabilised zirconia's static permittivity, 21% on 4 values (mark 20%) and 44% on 1 change with doping, which misses; doped tetragonal and cubic films' static permittivity, 41% on 6 values (mark 25%), which misses; yttria-stabilised zirconia's optical permittivity, 9% on 1 value (mark 10%).", "For HfO2 and its alloys alone, the sizes were off by these amounts: static permittivity −31 to +145% (8 values).", "For ZrO2 and its alloys alone, the sizes were off by these amounts: static permittivity −11 to +27% (6 values); optical permittivity +9% (1 value).", "Laboratories differ by up to about half on these permittivities. Stiffnesses, piezoelectric constants, strained films and uncompensated vacancies weren't checked against measurements.", "Against denser k-meshes, in one or two doped cells, the semilocal permittivities, stiffnesses and e33 moved by 0.2% at most, and the shears' e by under 2%, but the one k-point splits tetragonal HfO2's two equal principal values by up to 6%.", "In 16 polar cells VASP, along our DFT code's patterns of shifts, differed on average by 2.9% in the ions' part of ε33, 3.7% in e33 and 0.6% in C33.", "In 3 doped hafnias, the standard deviation between two or three quasi-random arrangements was 0 to 2% in the monoclinic phase's mean static permittivity, 1 to 5% in the polar one's, 18 to 39% in the tetragonal one's and 7 to 43% in e33.", "In 5 doped zirconias, the standard deviation between two or three quasi-random arrangements was 0 to 1% in the monoclinic phase's mean static permittivity, 1 to 10% in the polar one's, 2 to 7% in the tetragonal one's and 3 to 32% in e33."], "doubts": ["Some of these results are doubtful; see the notes after them."], "phases": {"polar orthorhombic (Pca2₁)": {"mean_static_permittivity": {"r²SCAN+rVV10": 25.5, "r²SCAN": 28.5, "PBEsol": 27.5, "LDA": 24.5, "HSE06": 24.8}, "static_permittivity_11_22_33": {"r²SCAN+rVV10": [21.3, 26.9, 28.2], "r²SCAN": [21.4, 27.9, 36.2], "PBEsol": [22.8, 29.3, 30.5], "LDA": [21.3, 26.0, 26.4], "HSE06": [20.6, 27.1, 26.5]}, "mean_optical_permittivity": {"r²SCAN+rVV10": 4.99, "r²SCAN": 4.91, "PBEsol": 5.43, "LDA": 5.51, "HSE06": 4.51}, "e33_C_per_m2": {"r²SCAN+rVV10": -1.87, "PBEsol": -1.87, "LDA": -1.71, "HSE06": -1.05}, "e31_C_per_m2": {"r²SCAN+rVV10": -3.13, "PBEsol": -2.95, "LDA": -2.47, "HSE06": -2.32}, "e32_C_per_m2": {"r²SCAN+rVV10": -2.33, "PBEsol": -2.41, "LDA": -2.27, "HSE06": -1.43}, "e15_C_per_m2": {"r²SCAN+rVV10": -0.68, "PBEsol": -0.64, "LDA": -0.39, "HSE06": -0.54}, "e24_C_per_m2": {"r²SCAN+rVV10": 0.49, "PBEsol": 0.57, "LDA": 0.65, "HSE06": 0.42}, "d33_pm_per_V": {"r²SCAN+rVV10": -3.0, "PBEsol": -3.1, "LDA": -2.3, "HSE06": -1.0}, "d31_pm_per_V": {"r²SCAN+rVV10": -12.3, "PBEsol": -11.1, "LDA": -6.7, "HSE06": -10.9}, "d32_pm_per_V": {"r²SCAN+rVV10": -3.3, "PBEsol": -4.4, "LDA": -4.4, "HSE06": -0.9}, "d15_pm_per_V": {"r²SCAN+rVV10": -12.6, "PBEsol": -13.8, "LDA": -5.6, "HSE06": -13.5}, "d24_pm_per_V": {"r²SCAN+rVV10": 7.0, "PBEsol": 10.2, "LDA": 9.2, "HSE06": 7.9}, "d33f_pm_per_V": {"r²SCAN+rVV10": -5.92, "PBEsol": -6.36, "LDA": -5.26, "HSE06": -3.21}, "C11_C22_C33_GPa": {"r²SCAN+rVV10": [223, 315, 324], "PBEsol": [221, 297, 308], "LDA": [275, 314, 330], "HSE06": [199, 318, 329]}, "C23_C13_C12_GPa": {"r²SCAN+rVV10": [98, 54, 87], "PBEsol": [94, 58, 87], "LDA": [102, 82, 101], "HSE06": [108, 56, 88]}, "C44_C55_C66_GPa": {"r²SCAN+rVV10": [72, 52, 98], "PBEsol": [64, 45, 90], "LDA": [74, 68, 107], "HSE06": [71, 38, 74]}, "Hill_bulk_and_shear_moduli_GPa": {"r²SCAN+rVV10": [145, 82], "PBEsol": [142, 74], "LDA": [165, 90], "HSE06": [144, 70]}, "gap_eV": {"r²SCAN+rVV10": 2.47, "r²SCAN": 2.5, "PBEsol": 2.18, "LDA": 2.08, "HSE06": 3.73}, "lattice_constants_A": {"r²SCAN+rVV10": [5.262, 4.993, 5.051], "r²SCAN": [5.3, 5.008, 5.071], "PBEsol": [5.257, 4.998, 5.05], "LDA": [5.189, 4.956, 5.001], "HSE06": [5.309, 5.014, 5.077]}, "no_value": {"r²SCAN": "It's unstable against some strain, so nothing that rests on its stiffness is given."}, "what_explains_them_in_r²SCAN+rVV10": {"volume_per_cation_site_A3": 33.18, "density_g_per_cm3": 9.461, "by_element": {"Mo": {"coordination": 4.7, "bond_A": 1.871, "bader_charge_e": 2.83, "mean_born_charge_e": 6.01, "shift_against_O_pm_per_MV_per_cm": 0.78, "shift_against_O_pm_per_percent_of_strain": -1.28}, "Hf": {"coordination": 6.5, "bond_A": 2.117, "bader_charge_e": 2.73, "mean_born_charge_e": 5.31, "shift_against_O_pm_per_MV_per_cm": 1.06, "shift_against_O_pm_per_percent_of_strain": -1.3}, "O": {"coordination": 2.9, "bond_A": 2.068, "bader_charge_e": -1.28, "mean_born_charge_e": -2.53}}, "largest_shear_stress_that_the_held_shape_leaves_GPa": 1.0, "anions'_mean_polar_shift_A": 0.239, "vacancies'_and_guest_anions'_sites": [{"what": "cation vacancy", "bonded_sites": ["O", "O", "O", "O", "O", "O", "O"], "nearest_dopant_A": 3.4, "nearest_vacancy_A": 3.7}, {"what": "cation vacancy", "bonded_sites": ["O", "O", "O", "O", "O", "O", "O"], "nearest_dopant_A": 3.4, "nearest_vacancy_A": 3.7}], "effective_polar_frequency_per_cm": 283, "ions'_part_of_the_permittivity_33": {"linear": 23.3, "between fields of ±1 MV/cm": 23.6}, "with_the_ions_clamped": {"e33_C_per_m2": 0.55, "C33_GPa": 439}, "ions'_part_of_e33_C_per_m2": {"linear": -2.41, "between strains of ±0.5%": -2.43}}}, "tetragonal (P4₂/nmc)": {"mean_static_permittivity": {"r²SCAN+rVV10": 34.5, "r²SCAN": 32.5, "PBEsol": 34.9, "LDA": 35.2, "HSE06": 28.9}, "static_permittivity's_principal_values": {"r²SCAN+rVV10": [20.0, 37.9, 45.6], "r²SCAN": [18.9, 33.7, 44.8], "PBEsol": [21.8, 34.2, 48.6], "LDA": [23.0, 30.8, 51.9], "HSE06": [18.4, 29.6, 38.7]}, "mean_optical_permittivity": {"r²SCAN+rVV10": 4.99, "r²SCAN": 4.9, "PBEsol": 5.46, "LDA": 5.53, "HSE06": 4.51}, "Hill_bulk_and_shear_moduli_GPa": {"r²SCAN+rVV10": [164, 59]}, "gap_eV": {"r²SCAN+rVV10": 2.43, "r²SCAN": 2.4, "PBEsol": 2.08, "LDA": 2.06, "HSE06": 3.57}, "lattice_constants_A": {"r²SCAN+rVV10": [5.035, 5.053, 5.221], "r²SCAN": [5.051, 5.074, 5.28], "PBEsol": [5.035, 5.056, 5.219], "LDA": [4.99, 5.019, 5.156], "HSE06": [5.053, 5.076, 5.288]}, "share_of_Hf_and_Zr_with_eight_bonds_of_those_that_vacancies_allow": {"r²SCAN+rVV10": 0.5, "r²SCAN": 0.38, "PBEsol": 0.42, "LDA": 0.38, "HSE06": 0.38}, "what_explains_them_in_r²SCAN+rVV10": {"volume_per_cation_site_A3": 33.21, "density_g_per_cm3": 9.451, "by_element": {"Mo": {"coordination": 4.8, "bond_A": 1.848, "bader_charge_e": 2.85, "mean_born_charge_e": 6.41, "shift_against_O_pm_per_MV_per_cm": 0.53}, "Hf": {"coordination": 6.7, "bond_A": 2.132, "bader_charge_e": 2.74, "mean_born_charge_e": 5.34, "shift_against_O_pm_per_MV_per_cm": 0.67}, "O": {"coordination": 2.9, "bond_A": 2.07, "bader_charge_e": -1.29, "mean_born_charge_e": -2.57}}, "largest_shear_stress_that_the_held_shape_leaves_GPa": 1.1, "anions'_mean_tetragonal_shift_along_a_b_c_A": [0.08, 0.09, 0.31], "vacancies'_and_guest_anions'_sites": [{"what": "cation vacancy", "bonded_sites": ["O", "O", "O", "O", "O", "O", "O", "O"], "nearest_dopant_A": 3.6, "nearest_vacancy_A": 7.3}, {"what": "cation vacancy", "bonded_sites": ["O", "O", "O", "O", "O", "O", "O", "O"], "nearest_dopant_A": 3.6, "nearest_vacancy_A": 7.3}], "effective_polar_frequency_per_cm": 238, "ions'_part_of_the_permittivity_33": {"linear": 16.4, "between fields of ±1 MV/cm": 16.4}}}, "monoclinic (P2₁/c)": {"mean_static_permittivity": {"r²SCAN+rVV10": 19.2, "r²SCAN": 19.6, "PBEsol": 20.3, "LDA": 19.3, "HSE06": 18.9}, "static_permittivity's_principal_values": {"r²SCAN+rVV10": [15.6, 20.7, 21.3], "r²SCAN": [16.0, 21.1, 21.8], "PBEsol": [16.6, 21.9, 22.5], "LDA": [16.0, 20.6, 21.3], "HSE06": [15.7, 19.3, 21.6]}, "mean_optical_permittivity": {"r²SCAN+rVV10": 4.87, "r²SCAN": 4.8, "PBEsol": 5.3, "LDA": 5.38, "HSE06": 4.4}, "Hill_bulk_and_shear_moduli_GPa": {"r²SCAN+rVV10": [155, 83]}, "gap_eV": {"r²SCAN+rVV10": 1.94, "r²SCAN": 2.02, "PBEsol": 1.7, "LDA": 1.6, "HSE06": 3.28}, "lattice_constants_A": {"r²SCAN+rVV10": [5.281, 5.055, 5.155], "r²SCAN": [5.323, 5.081, 5.155], "PBEsol": [5.287, 5.063, 5.151], "LDA": [5.222, 5.014, 5.112], "HSE06": [5.344, 5.093, 5.145]}, "what_explains_them_in_r²SCAN+rVV10": {"angles_deg": [90.0, 90.0, 98.9], "volume_per_cation_site_A3": 33.99, "density_g_per_cm3": 9.233, "by_element": {"Mo": {"coordination": 4.5, "bond_A": 1.853, "bader_charge_e": 2.82, "mean_born_charge_e": 5.88, "shift_against_O_pm_per_MV_per_cm": 0.62}, "Hf": {"coordination": 6.6, "bond_A": 2.118, "bader_charge_e": 2.72, "mean_born_charge_e": 5.25, "shift_against_O_pm_per_MV_per_cm": 0.59}, "O": {"coordination": 2.9, "bond_A": 2.067, "bader_charge_e": -1.28, "mean_born_charge_e": -2.5}}, "largest_shear_stress_that_the_held_shape_leaves_GPa": 0.9, "vacancies'_and_guest_anions'_sites": [{"what": "cation vacancy", "bonded_sites": ["O", "O", "O", "O", "O", "O", "O"], "nearest_dopant_A": 3.3, "nearest_vacancy_A": 3.9}, {"what": "cation vacancy", "bonded_sites": ["O", "O", "O", "O", "O", "O", "O"], "nearest_dopant_A": 3.3, "nearest_vacancy_A": 3.9}], "effective_polar_frequency_per_cm": 334, "ions'_part_of_the_permittivity_33": {"linear": 16.3, "between fields of ±1 MV/cm": 16.3}}}}, "changes": {"from": "HfO2, stress-free", "the polar phase's mean static permittivity": {"r²SCAN+rVV10": 4.6, "r²SCAN": 6.9, "PBEsol": 5.2, "LDA": 3.4, "HSE06": 4.0, "methods_agree_on_the_sign": "yes"}, "the polar phase's e33, in C/m²": {"r²SCAN+rVV10": -0.47, "PBEsol": -0.53, "LDA": -0.24, "HSE06": 0.25, "methods_agree_on_the_sign": "no"}, "the polar phase's d33 with its plane clamped, in pm/V": {"r²SCAN+rVV10": -2.5, "PBEsol": -2.94, "LDA": -1.62, "HSE06": -0.1, "methods_agree_on_the_sign": "yes"}, "the tetragonal phase's mean static permittivity": {"r²SCAN+rVV10": -45.1, "r²SCAN": -89.6, "PBEsol": -50.5, "LDA": -21.0, "HSE06": -52.4, "methods_agree_on_the_sign": "yes"}, "the monoclinic phase's mean static permittivity": {"r²SCAN+rVV10": 1.9, "r²SCAN": 2.0, "PBEsol": 2.1, "LDA": 1.8, "HSE06": 1.9, "methods_agree_on_the_sign": "yes"}}, "r²SCAN+rVV10_structure_of_the_polar_phase": {"cell_A": [[10.523, 0.0, 0.0], [0.0, 9.987, 0.0], [0.0, 0.0, 10.102]], "fractional_positions": {"Mo": "0.9581 0.0032 0.0061; 0.7702 0.4868 0.7641; 0.4701 0.5022 0.4911; 0.5384 0.2315 0.2124", "Hf": "0.9760 0.9914 0.4942; 0.0172 0.7647 0.7524; 0.0147 0.7657 0.2541; 0.9853 0.4895 0.9996; 0.9815 0.4995 0.5011; 0.0210 0.2554 0.7489; 0.0050 0.2599 0.2535; 0.7644 0.9875 0.7516; 0.7334 0.7679 0.0117; 0.7407 0.7624 0.4898; 0.7721 0.4960 0.2391; 0.7441 0.2557 0.5052; 0.4810 0.9747 0.9953; 0.4896 0.9936 0.5060; 0.5112 0.7532 0.7485; 0.5232 0.7697 0.2500; 0.4867 0.4879 0.0096; 0.5349 0.2561 0.7624; 0.2660 0.9926 0.7533; 0.2620 0.9916 0.2462; 0.2284 0.7559 0.0043; 0.2332 0.7656 0.5005; 0.2707 0.4927 0.7548; 0.2551 0.4911 0.2497; 0.2385 0.2541 0.9999; 0.2272 0.2517 0.4944", "O": "0.8649 0.8555 0.8783; 0.8837 0.8549 0.6284; 0.8792 0.8438 0.3813; 0.8966 0.8551 0.1122; 0.9317 0.5893 0.8149; 0.8092 0.5878 0.5840; 0.9309 0.5945 0.3255; 0.8204 0.5958 0.0689; 0.8604 0.3674 0.8657; 0.8987 0.3575 0.6238; 0.8539 0.3656 0.3759; 0.8943 0.3672 0.1287; 0.9415 0.0826 0.8242; 0.8188 0.0912 0.5811; 0.9286 0.1080 0.3415; 0.8220 0.0821 0.0431; 0.6148 0.8776 0.8733; 0.6349 0.8861 0.6268; 0.6069 0.8868 0.3871; 0.6230 0.8958 0.1218; 0.6932 0.6445 0.8169; 0.5582 0.6412 0.5709; 0.6828 0.6599 0.3175; 0.5719 0.6564 0.0721; 0.6188 0.4108 0.8791; 0.6726 0.3785 0.6532; 0.6025 0.4175 0.4252; 0.6089 0.4048 0.1641; 0.6812 0.1479 0.8128; 0.5716 0.1653 0.5666; 0.6709 0.1969 0.3129; 0.5669 0.1537 0.0618; 0.3643 0.8502 0.8746; 0.3877 0.8566 0.6257; 0.3648 0.8714 0.3753; 0.3790 0.8484 0.1258; 0.4331 0.5929 0.8306; 0.3147 0.6004 0.5809; 0.4271 0.5993 0.3347; 0.3191 0.5840 0.0763; 0.3699 0.3518 0.8811; 0.4176 0.3827 0.6285; 0.3452 0.3822 0.3945; 0.3863 0.3403 0.1390; 0.4358 0.0859 0.8198; 0.3210 0.0955 0.5717; 0.4376 0.1128 0.3098; 0.3178 0.0830 0.0652; 0.1140 0.8947 0.8829; 0.1371 0.8942 0.6293; 0.1189 0.9017 0.3767; 0.1349 0.8906 0.1304; 0.1793 0.6549 0.8267; 0.0674 0.6628 0.5734; 0.1812 0.6607 0.3267; 0.0719 0.6494 0.0800; 0.1157 0.3905 0.8767; 0.1493 0.3896 0.6274; 0.1020 0.3928 0.3759; 0.1385 0.3825 0.1240; 0.1872 0.1604 0.8219; 0.0697 0.1552 0.5761; 0.1842 0.1635 0.3141; 0.0613 0.1416 0.0682"}}, "notes_on_the_results": {"doubts": ["In r²SCAN the polar cell would deform if it were wholly free, so its permittivity is only that of a held cell.", "The polar phase's softest strain has a modulus of 50 GPa in r²SCAN+rVV10, 41 GPa in PBEsol, 64 GPa in LDA and 35 GPa in HSE06, so the constants d that involve it are uncertain.", "The methods disagree widely on the polar phase's e33, in C/m²: from -1.87 to -1.05.", "In every method the tetragonal cell has distorted with the cell's own period, and only 38 to 50% of the Hf and Zr that could have eight bonds keep them. That can halve its permittivity.", "The tetragonal phase's atoms moved further after its cell was relaxed, which leaves a stress of 0.3 GPa in LDA."]}, "run_times": ["one phase's search with PET-MAD, and its r²SCAN+rVV10 relaxations in our DFT code, 2 runs (94 atoms): 787 to 1,541 s each on 4 vCPUs (AMD EPYC).", "one phase's search with PET-MAD, and its r²SCAN+rVV10 relaxations in our DFT code, 4 runs (94 atoms): 884 to 3,595 s each on 8 vCPUs (AMD EPYC).", "r²SCAN+rVV10 relaxations and responses to fields and strains, for 3 phases, in our DFT code (94 atoms): 246 s on one H200.", "the phases relaxed again in r²SCAN, in our DFT code, with steps from PET-MAD (94 atoms): 264 s on 8 vCPUs (AMD EPYC).", "r²SCAN relaxations and responses to fields and strains, for 3 phases, in our DFT code (94 atoms): 138 s on one H200.", "the phases relaxed again in PBEsol, in our DFT code, with steps from PET-MAD (94 atoms): 155 s on 8 vCPUs (AMD EPYC).", "PBEsol relaxations and responses to fields and strains, for 3 phases, in our DFT code (94 atoms): 113 s on one H200.", "the phases relaxed again in LDA, in our DFT code, with steps from PET-MAD (94 atoms): 188 s on 8 vCPUs (AMD EPYC).", "LDA relaxations and responses to fields and strains, for 3 phases, in our DFT code (94 atoms): 96 s on one H200.", "HSE06 relaxations and responses to fields and strains, for 3 phases, in our DFT code (94 atoms): 558 s on one H200."]}